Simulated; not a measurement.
{"step": "Al(CH3)3* + MoCl5* → Al(CH3)3Cl* + MoCl4*", "face": "Mo(111)", "about": "Part of a network of reactions for the thermal atomic layer deposition of Mo on itself. The slab was cut from the crystal at rev-vdW-DF2's lattice (a = 3.149 Å), and is 9.7 Å thick, with its lowest 50% of atoms held. In rev-vdW-DF2 its surface energy is 8% above that of the lowest face that was tried, (110). In rev-vdW-DF2's tests of this slab with Cl, CO and an adatom, a finer k-mesh than the energies' moved an energy of adsorption by up to 0.03 eV (1.5%), a wider cell (where the site was the same) by 0.010 eV (0.6%), and more held layers by 0.06 eV (3.7%), where the percentages are of those energies' mean size.", "method": "Plane-wave PAW DFT in our DFT code. rev-vdW-DF2 made the structures and vibrations, from starts that learned potentials proposed, and r²SCAN+rVV10, optB88-vdW and RPBE are single points on those structures. optB88-vdW is close kin to rev-vdW-DF2, so their agreement shows little, and RPBE has no dispersion, so it binds large fragments too weakly. A star marks what is adsorbed. Each fragment is alone in its cell on a clean face, where a film that grows is crowded and rough. Energies are electronic, with no zero-point energy unless they say so. The slab is Mo108, with its lowest 54 atoms held, in a cell of 1.55 nm² by 27.5 Å, with a dipole correction. Its k-mesh is 2×2 shifted for structures and 2×2 shifted for energies, which are extrapolated from a Gaussian smearing of 0.2 eV. Each energy had a search for lower electronic states. rev-vdW-DF2's also tested for a magnet, and the other methods have spin only where it found one. Wavenumbers are with the slab held still, so by the reduced mass the stretch of a bond to one of its atoms is too low, by up to about half where that atom is much the lighter. Reactants and products are each at their lowest found, and apart, from runs that aren't among those timed here. For a metal complex that any cycle doses, a whole silane, H2, O2, O3 and N2O, that is only among the forms in which it lands from the gas. Atoms count as bonded within 1.22 times the sum of their covalent radii plus 0.1 Å, and hollows of different stacking aren't told apart.", "search": "The learned potential PET-MAD began 36 scans and 80 guesses with the bonds half made, and refined the lowest. Another learned potential climbed from 32 copies of the lowest tops. DFT tried 1 of the lowest paths, and a lower one may exist. Moves between sites and conformers are taken to be faster than the step. One calculator jumped between all these structures, which is the likely cause of any warning on its trajectory's energy.", "known_errors": ["Against 15 barriers of small molecules on Ru, Rh, Ir and NiAl, derived from measurements (three are those of functionals that match molecular beams, one of them RPBE), the mean absolute error was 0.41 eV (46% of the mean size) in rev-vdW-DF2, 0.50 (55%) in r²SCAN+rVV10, 0.35 (39%) in optB88-vdW and 0.16 (18%) in RPBE. On average rev-vdW-DF2 put the 7 from the gas 0.56 eV (77%) too low, the 5 splittings on the surface 0.29 eV (31%) too low and the 3 recombinations 0.28 eV (22%) too high. In rev-vdW-DF2, 29 differences between them of over 0.2 eV (0.87 on average) were 58% off, and 86% had the right sign. So rev-vdW-DF2 missed our pass mark (0.2 eV and 25%, with differences under 50% off and 85% right in sign). RPBE met it. Trends between faces are barely tested. No measured case had a halogen, a precursor or a large ligand, or was on Mo or a silicide.", "In all 26 whole reactions that were checked against tabulated enthalpies (of metal halides, carbonyls and RuO₄), all four methods put the way from the gaseous precursor to the film too far uphill, by a mean 1.6 to 1.9 eV a molecule (47% to 57% of the mean size). Their spread doesn't show this error, and how it's shared among the steps is unknown.", "A random 162 steps were searched again on PET-MAD alone, about three times as hard and from another seed. In rev-vdW-DF2 its top was over 0.1 eV lower (about 14% of a typical barrier) in 24, and that much higher in 11. Only 10 of the lower ones were converged saddles that lead to the products, and those were at most 0.5 eV lower.", "As a test of the program alone, VASP made r²SCAN+rVV10 single points on the same structures for 1099 steps of smaller fragments without spin. Its barriers differed from our DFT code's by a mean 0.004 eV (0.6% of their mean size), and by at most 0.03."], "outcome": "On the lowest proposed path DFT couldn't converge this step's saddle, so the barrier is only an estimate, which may be too high or too low. The top is no stationary point: DFT relaxed it with its reacting coordinates held where PET-MAD's path was highest, and with springs on any other bond within the adsorbate that was about to part. ", "reaction_energy_eV": {"rev-vdW-DF2": 0.96, "r²SCAN+rVV10": 1.16, "optB88-vdW": 0.72, "RPBE": 0.75, "range": "0.44 eV, 49% of their mean size (0.44 eV without RPBE)", "signs": "agree"}, "in_rev-vdW-DF2": {"apart": {"Al(CH3)3*": "Al to 7 Mo; C to 1 Mo (×3)", "MoCl5*": "Mo to 6 Mo; Cl to 2 Mo (×2); Cl to 1 Mo (×2)", "Al(CH3)3Cl*": "Al to 3 Mo; C to 1 Mo (×2); H to 1 Mo; Cl to 1 Mo", "MoCl4*": "Mo to 4 Mo; Cl to 1 Mo (×3); Cl to 3 Mo"}, "at_the_top": {"bonds_to_the_slab_Å": {"Al1–Mo(s)": [2.71, 2.73, 2.75, 2.79, 3.12, 3.15, 3.19], "C2–Mo(s)": [2.22], "C6–Mo(s)": [2.26], "C10–Mo(s)": [2.44], "Mo14–Mo(s)": [2.69, 2.94, 3.06, 3.1, 3.18, 3.2], "Cl16–Mo(s)": [2.48, 2.51], "Cl17–Mo(s)": [2.44, 2.5], "Cl18–Mo(s)": [2.35], "Cl19–Mo(s)": [2.55, 2.55]}, "own_bonds_Å": {"Al1–C2": 2.29, "Al1–C6": 2.24, "Al1–C10": 2.1, "Mo14–Cl15": 2.43, "Mo14–Cl16": 2.55, "Mo14–Cl17": 2.8, "Mo14–Cl18": 2.52, "Mo14–Cl19": 2.53}, "bader_charge_e": -1.98, "bader_charges_e": {"Al1": 1.74, "C2": -0.66, "C6": -0.68, "C10": -0.74, "Mo14": 0.92, "Cl15": -0.57, "Cl16": -0.58, "Cl17": -0.57, "Cl18": -0.51, "Cl19": -0.57}, "work_function_eV": {"clean": 4.27, "with_it": 4.62}, "d_band_centre_of_the_bonded_atoms_when_clean_eV": -0.17, "largest_move_of_a_slab_atom_Å": 0.26, "wavenumbers_cm-1": "55i 35 76 84 125 129 132 141 144 151 159 176 189 198 199 201 208 217 223 235 237 245 254 265 272 281 284 293 299 330 395 414 462 522 549 578 614 622 653 1166 1176 1203 1347 1361 1379 1386 1392 1409 2747 2817 2914 2924 2939 2958 2987 2995 3013", "structure_Å": "Al1 0.00 0.00 1.16; C2 -1.88 0.77 2.22; H3 -2.97 0.57 2.03; H4 -1.62 0.04 3.00; H5 -1.79 1.78 2.66; C6 -0.10 -1.93 2.29; H7 -1.12 -2.30 2.51; H8 0.23 -1.34 3.16; H9 0.59 -2.80 2.33; C10 1.26 1.07 2.45; H11 0.40 0.88 3.14; H12 2.13 0.63 2.96; H13 1.32 2.17 2.49; Mo14 4.98 0.16 1.45; Cl15 4.48 -0.02 3.82; Cl16 3.94 2.47 1.75; Cl17 3.00 -1.79 1.76; Cl18 6.99 1.32 2.46; Cl19 6.40 -1.91 1.78; Mo(s) 0.11 0.04 -1.55; Mo(s) -2.14 -1.25 -0.73; Mo(s) 0.10 2.60 -0.69; Mo(s) 2.30 -1.25 -0.58; Mo(s) -2.14 1.31 0.08; Mo(s) 0.00 -2.54 0.12; Mo(s) 2.28 1.33 0.25; Mo(s) 4.58 0.06 -1.47; Mo(s) 4.62 2.58 -0.63; Mo(s) 6.82 -1.20 -0.64; Mo(s) 6.95 1.42 0.11; Mo(s) 4.60 -2.55 0.10"}}, "notes": ["Whatever has over nine atoms other than H is in a wider cell than the rest. Each energy is taken against its own cell's clean slab.", "Past the top further bonds part, to give Al(CH3)2Cl* + MoCl2* + CH3* + 2 Cl*, so the path doesn't end at the equation's products, and any backward rate follows only from detailed balance. ", "In rev-vdW-DF2, r²SCAN+rVV10, optB88-vdW, RPBE the top lies below the reactants or the products, so the barrier is only the rise to the higher of those."], "run_times": ["a search for a fragment's poses with the learned potential PET-MAD (121 atoms): 1,332 s on 16 vCPUs (AMD EPYC).", "a search for a step's saddles with the learned potential PET-MAD (127 atoms): 5,915 s on 16 vCPUs (Intel Xeon).", "rev-vdW-DF2 search for a saddle and its ends in our DFT code, with the learned potential PET-MAD choosing the steps (127 atoms): 13,027 s on 16 vCPUs (AMD EPYC).", "rev-vdW-DF2 relaxation of a slab in our DFT code (108 atoms): 110 s on 16 vCPUs (AMD EPYC).", "rev-vdW-DF2 single point on a slab in our DFT code, with a search for lower electronic states, 3 runs (108 to 127 atoms): 54 to 813 s each on 16 vCPUs (AMD EPYC).", "r²SCAN+rVV10 single point on a slab in our DFT code, with a search for lower electronic states, 2 runs (108 to 127 atoms): 330 to 423 s each on 16 vCPUs (AMD EPYC, Intel Xeon).", "optB88-vdW single point on a slab in our DFT code, with a search for lower electronic states, 2 runs (108 to 127 atoms): 64 to 122 s each on 16 vCPUs (AMD EPYC).", "RPBE single point on a slab in our DFT code, with a search for lower electronic states, 2 runs (108 to 127 atoms): 70 to 95 s each on 16 vCPUs (AMD EPYC).", "searches for saddles and their ends with a learned potential, and not DFT (127 atoms): 45 s on one shared H100.", "rev-vdW-DF2 force constants of an adsorbate by finite differences in our DFT code, 4 runs (127 atoms): 1,595 to 7,066 s each on 16 vCPUs (AMD EPYC, Intel Xeon)."]}